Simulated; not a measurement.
{"formula": "BaAuScTe3", "space_group": "Pnma", "property": "orbital make-up of the electronic states", "method": {"name": "r²SCAN+rVV10, with Löwdin's projections of the states", "program": "our DFT code", "known_error": "In our tests on 61 crystals, our DFT code and VASP agreed within 0.05 eV on a centre and 1 point on a share nine times in ten, but another choice of orbitals often changes a share by 10 to 60% of itself, and typically moves a centre by 0.1 eV, or by 0.3 for an early metal's d and 0.7 for a metal's p."}, "notes": ["Our DFT code projects the states on free atoms' orbitals, made orthogonal by Löwdin's method, and our own script averages over energy, so counts and shares are approximate.", "A shell's centre is the mean energy of the middle 80% of its filled states, over all its element's atoms, and its marks are the means around their 10% and 90% points. Its count includes its share of the bonds, so a formally empty shell has one too.", "Energies are from the valence-band top, and states are counted down to −12 eV, or −17 for Ba 5p, Sc 3d, Te 5s and Te 5p. A shell may have gaps between its marks, so its centre is a mean and needn't be a level. Weight in a distant band can pull a mark far out, and the centre too.", "The shares of the highest filled and the lowest empty state are means over any states that are degenerate with them. Those within 0.3 eV can differ, since a flatter band nearby can outweigh that state.", "The rest of the states lies in shells that aren't named, such as most elements' outer s, or in no orbital, as between the atoms. Most metals' empty p shells aren't projected on, so their neighbours' counts and shares take in part of that weight.", "The empty d shell of Ba is projected on for the shares, and not for the counts.", "The d shells of Ba and Sc are wide enough to take in part of the neighbours' states, so their weight in the filled states can be too high.", "These states are calculated without spin–orbit coupling, which would split Au 5d, Ba 5p and Te 5p.", "The remaining notes are on the crystal's structure and ground state.", "Without spin–orbit coupling, a narrow gap in r²SCAN+rVV10 of a compound of Sb, Te, Hg or Tl can be too wide as well as too narrow.", "With spin–orbit coupling a gap in r²SCAN+rVV10 is usually too narrow, so it needn't be nearer the real one than the gap without."], "caution": "The crystal's structure or ground state is in some doubt; see the notes after the results.", "structure": {"cell": {"a": 14.691, "b": 4.366, "c": 11.362}, "sites": [["Ba", "4c", 0.2224, 0.25, 0.0491], ["Au", "4c", 0.4909, 0.25, 0.5869], ["Sc", "4c", 0.0154, 0.25, 0.3328], ["Te", "4c", 0.0972, 0.25, 0.5677], ["Te", "4c", 0.3581, 0.25, 0.7635], ["Te", "4c", 0.3911, 0.25, 0.3634]], "relaxed_in": "r²SCAN+rVV10", "starting_structure": "a calculated one from the Open Quantum Materials Database"}, "values": {"filled_shells": {"Ba 5p": {"electrons_per_atom": 6.0, "centre_eV": -13.84, "lower_mark_eV": -14.0, "upper_mark_eV": -13.0}, "Au 5d": {"electrons_per_atom": 9.8, "centre_eV": -4.39, "lower_mark_eV": -5.5, "upper_mark_eV": -2.2}, "Sc 3d": {"electrons_per_atom": 1.7, "centre_eV": -2.67, "lower_mark_eV": null, "upper_mark_eV": -1.4}, "Te 5s": {"electrons_per_atom": 1.8, "centre_eV": -11.3, "lower_mark_eV": -12.1, "upper_mark_eV": -9.2}, "Te 5p": {"electrons_per_atom": 4.9, "centre_eV": -2.8, "lower_mark_eV": -5.0, "upper_mark_eV": -1.2}}, "shares_within_0.3_eV_of_the_valence_band_top_percent": {"Te 5p": 71, "Au 5d": 16, "Sc 3d": 6, "Ba 5d": 4, "the rest": 2}, "shares_within_0.3_eV_of_the_conduction_band_bottom_percent": {"Sc 3d": 65, "Ba 5d": 19, "Te 5p": 7, "Au 5d": 1, "Te 5s": 1, "the rest": 8}, "shares_of_the_highest_filled_state_percent": {"Te 5p": 79, "Au 5d": 14, "Sc 3d": 3, "Ba 5d": 2, "the rest": 1}, "shares_of_the_lowest_empty_state_percent": {"Sc 3d": 61, "Ba 5d": 23, "Te 5p": 5, "Au 5d": 2, "the rest": 9}}, "ground_state": {"method": "r²SCAN+rVV10", "program": "our DFT code", "energy_above_hull_meV_per_atom": 13, "magnetic_order": "none"}, "notes_on_the_results": {"notes": ["Part of Sc 3d lies far down, among the s bands, which pull its lower mark down to −7.3 eV, so that isn't given as a value.", "The highest energy at which Ba 5p holds most of the states is −13.58 eV, and the next band begins 1.20 eV above that.", "The remaining notes are on the crystal's structure and ground state.", "The ground state's band edges weren't searched for again with spin–orbit coupling, so its gap with that may be too wide."]}, "run_times": {"this_property": ["Our DFT code, r²SCAN+rVV10 single point with density of states, 2 runs (24 atoms, 63 k-points, 260-point k-mesh for the density of states): 70 s to 4.0 min each on 16 vCPUs.", "Of these, the runs added for the analysis of the shells (methods run: r²SCAN+rVV10) used 19 vCPU-minutes.", "Of these, the runs added for the analysis of the band edges (methods run: r²SCAN+rVV10) used 65 vCPU-minutes.", "A calculation may also rest on runs that weren't added for it."]}}